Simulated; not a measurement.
{"formula": "Ba2UO2(PO4)2", "space_group": "P-1", "property": "surface energy and band edges", "of": {"face": "(0 0 1)", "termination": "P, with O at 0.28 Å beneath it as cut"}, "method": {"name": "r²SCAN on a slab, with HSE06 for the band edges that are marked so", "program": "dft", "known_error": "In our tests on ten faces, ionisation energies were on average 0.4 eV off in HSE06 and 0.8 in r²SCAN, and up to 1.1 and 1.7 too low (MgO), and seven faces' affinities 0.3 and 0.4 eV off on average, and up to 0.9 and 1.2; the surface energy is untested."}, "notes": ["The band edges are the crystal's own, and leave out the face's states in the gap.", "The cut breaks 3.6 Ba–O (2.98 Å), 3.6 P–O (1.55 Å) and 3.6 U–O (2.52 Å) bonds per nm², for the two new faces together.", "The slab is bare and stoichiometric. A learned potential (PET-OMat) chose its cut and starting positions, from which r²SCAN relaxed it, with its middle held. A reconstruction may have been missed.", "The remaining notes are on the crystal's structure and ground state.", "Where empty 5f levels set the gap, that in r²SCAN can be far narrower than a hybrid functional's, and we haven't tested it against measurement.", "With spin–orbit coupling a gap in r²SCAN is usually too narrow, so it needn't be nearer the real one than the gap without."], "caution": "Some of these results are doubtful; see the notes after them.", "structure": {"cell": {"a": 6.755, "b": 8.674, "c": 9.163, "alpha": 105.51, "beta": 94.42, "gamma": 110.27}, "sites": [["Ba", "2i", 0.15, 0.0455, 0.2609], ["Ba", "2i", 0.1844, 0.5803, 0.8066], ["U", "2i", 0.4974, 0.7462, 0.2876], ["P", "2i", 0.2089, 0.821, 0.5298], ["P", "2i", 0.2258, 0.3086, 0.0364], ["O", "2i", 0.0019, 0.8086, 0.9617], ["O", "2i", 0.0572, 0.7212, 0.6154], ["O", "2i", 0.1426, 0.7391, 0.3517], ["O", "2i", 0.2071, 0.008, 0.5735], ["O", "2i", 0.2471, 0.5017, 0.1016], ["O", "2i", 0.2546, 0.2855, 0.8656], ["O", "2i", 0.3934, 0.2733, 0.1268], ["O", "2i", 0.4421, 0.834, 0.5619], ["O", "2i", 0.4133, 0.388, 0.6269], ["O", "2i", 0.4298, 0.8676, 0.1735]], "relaxed_in": "r²SCAN", "starting_structure": "a measured one from the Crystallography Open Database", "slab": {"atoms": 90, "thickness_A": 26.0, "surface_cell": {"a": 6.76, "b": 8.67, "gamma": 110.3}}}, "values": {"surface_energy_J_per_m2": 0.72, "ionisation_energy_eV": 7.99, "electron_affinity_eV": 5.47, "ionisation_energy_hse06_eV": 8.83, "electron_affinity_hse06_eV": 4.6, "gap_at_face_eV": 2.12, "filled_surface_states_above_valence_top_eV": 0.4, "tensile_surface_stress_averaged_over_directions_N_per_m": 0.4, "outer_atoms_move_out_from_slab_middle_A": {"P": -0.82}}, "ground_state": {"method": "r²SCAN", "program": "dft", "energy_above_hull_meV_per_atom": 0, "magnetic_order": "none"}, "notes_on_the_results": {"notes": ["Relaxing forms new P–O bonds of 1.63 Å in place of severed ones.", "The band edges in HSE06 rest on its gap for the crystal, of 4.23 eV. Spin–orbit coupling, which is left out, may narrow this gap, as it does those of UO₃'s forms by 0.4 to 1.0 eV (Wei et al., 2025). Without it, HSE06's gaps for four of those are 0.3 to 1.3 eV wider than the measured ones. A uranyl group also absorbs light from about 2.5 eV (Skrodzki et al., 2018, Sci. Rep. 8, 11629), by an excitation within the group, which a band gap leaves out.", "The values leave out spin–orbit coupling, which takes the crystal's gap from 2.52 to 2.29 eV, and can move both band edges.", "Another cut of this face, which the learned potential puts about as low or lower, wasn't calculated to the end or failed a check."]}, "run_times": {"this_property": ["The learned potential PET-OMat, first guess at the structure, which DFT may not use (30 atoms): 19 s on 4 vCPUs (AMD EPYC).", "The learned potential PET-OMat, screening and relaxations of candidate slabs, 3 runs (at most 128 atoms): from 4.7 min (1 face) to 22 min (15 faces) on 16 vCPUs (AMD EPYC), summing to 34 min.", "r²SCAN relaxation in a fixed cell, 7 runs (cell with vacuum): from 43 s (60 atoms, 6 k-points, 10 steps) to 3.0 min (180 atoms, 4 k-points, 7 steps) on 16 vCPUs (AMD EPYC), summing to 9.6 min.", "r²SCAN single point, 13 runs: from 9 s (30 atoms, 24 k-points) to 2.1 min (180 atoms, 4 k-points, cell with vacuum) on 16 vCPUs (AMD EPYC), summing to 7.7 min.", "r²SCAN single point with band energies, 4 runs: from 12 s (30 atoms, 36 k-points, bands at 1 k-point) to 4.2 min (180 atoms, 4 k-points, bands at 14 k-points, cell with vacuum) on 16 vCPUs (AMD EPYC), summing to 6.9 min.", "r²SCAN single point with band energies (30 atoms, 18 k-points, bands at 1 k-point): 24 s on 4 vCPUs (AMD EPYC).", "HSE06 single point with band energies (30 atoms, 36 k-points, bands at 1 k-point): 4.7 min on 32 vCPUs (AMD EPYC).", "HSE06 single point, 2 runs (60 atoms, 4 k-points, cell with vacuum): 29 to 53 min each on 16 vCPUs (AMD EPYC).", "HSE06 single point (120 atoms, 2 k-points, cell with vacuum): 63 min on 32 vCPUs (Intel Xeon).", "Together these used 74 vCPU-hours.", "These runs were for 4 cuts of its faces together."]}}